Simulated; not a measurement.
{"material": "amorphous SiO₂/largely crystalline HfO₂ with an oxide layer of 75% Ta and 25% Dy", "family": "dipole layers between amorphous silica and largely crystalline hafnia", "design": {"dopant": "Dy", "codopant": "Ta", "share": 75}, "added_cations_1e14_per_cm2": {"Dy": 1.81, "Ta": 5.44}, "method": "Learned potentials made this structure. NEP89 quenched the two films, and PET-MAD relaxed them, and then, with every mass set to 25 u, melted the middle of the stack at 5000 K, held it at 3200 K for 4.5 ps, cooled it to 1400 K in 9 ps and then to 100 K, and relaxed it. r²SCAN in our DFT code at 500 eV (PAW, Γ point, dipole correction) then relaxed it for up to 12 steps, towards 0.12 eV/Å. Atoms tagged 0 stayed where the potentials put them, and those tagged 2 moved as one body. The undoped stacks' and crystalline oxides' values were calculated beforehand in our DFT code, with the same PAW files. A threshold shift is the vacuum step of a blank, which is the same stack with a layer of HfO₂, less this stack's. The learned potential is poor for open 4f shells, so it melted Y in place of Dy, and only the DFT relaxation tells the two apart. There Dy is trivalent, with its 4f electrons held in the core, so their levels are left out of the gap.", "check_against_measurements": "This method missed its check: for six elements, differences between mean shifts were 0.32 V off, where 0.25 was allowed and predicting no change gives 0.44. That supports a large change's direction, and not its size. The other quantities are unchecked. Measured with Dy alone, in other stacks: about −0.25 V from a 1 nm cap, of which an unknown share reached the interface (Van Elshocht et al., Journal of Vacuum Science and Technology B 27, 209, 2009).", "limits": "There is no silicon channel, gate metal or fixed charge, and the layer was put at the interface by hand. The potentials have no explicit long-range electrostatics. PET-MAD's energies favour large dipoles more than r²SCAN's do, so it probably exaggerates differences between layers. The slab's free faces can set its gap. The melt's height is fixed by an assumed volume for each oxide, which the added thickness mostly repeats.", "note": "This is one small glass. Its step scatters from glass to glass by 0.6 to 1.2 V, depending on the layer, so only the mean of many is a prediction. A state's shares are as our DFT code divides it among the atoms, and another division would give other shares.", "caution": "Some of these results are doubtful; see the notes after them.", "zero_of_the_shifts": "The blank only adds HfO₂ to HfO₂, which should shift nothing, yet its vacuum step lies 0.26 ± 0.05 V from that of the stack with no layer, for an unknown cause. So the zero of these shifts is unsure by about that much, and those from the blank were mostly more negative than the measured ones. This layer's mean shift is negative from the blank and positive from the stack with no layer, so the calculation doesn't show which way it moves a threshold.", "threshold_shift_of_all_cells_V": {"mean": -0.129, "standard_error": 0.079, "cells": 127, "mean_from_the_stack_with_no_layer": 0.136}, "r2SCAN": {"vacuum_step_hafnia_less_silica_eV": -2.613, "slab_gap_eV": 3.921, "highest_filled_state_shares": {"O": 0.96, "Si": 0.02, "Hf": 0.0, "Ta": 0.01, "Dy": 0.0}, "lowest_empty_state_shares": {"O": 0.38, "Si": 0.0, "Hf": 0.39, "Ta": 0.23, "Dy": 0.0}, "threshold_shift_V": 0.995, "largest_force_left_eV_per_angstrom": 0.118, "dopants": {"Dy": {"effective_coordination_number": 4.96, "oxygen_bond_angstrom": 2.235, "share_of_its_oxygens_on_Si": 0.08, "share_of_its_oxygens_on_Hf": 0.75}, "Ta": {"effective_coordination_number": 4.7, "oxygen_bond_angstrom": 1.913, "share_of_its_oxygens_on_Si": 0.21, "share_of_its_oxygens_on_Hf": 0.68}}, "Si_O_Si_bridges": 44, "oxygens_on_one_Si": 8, "O_O_bonds": 0}, "structure_from_the_learned_potentials": {"cell_angstrom": [10.5, 10.5, 30.0], "elements": "O O O O Si O Si O O O O O Si O O Si Si Si O Si Si O O O Si O Si O O Si O O O Si O O O O O Si Si O O Si O O O O O Si Si O O O O O O Si Si O Si O O O Si Si O O Si O O Si O O Hf Hf O O O O O O O O O Hf Hf O Hf O Hf Hf Hf Hf O O Hf O Hf O O O O O O O O Hf Hf O Hf Hf Hf O O O Hf O O O O O O Hf O Hf O O O O O O Hf Hf O O O Hf O O O O Hf Hf O O Ta Ta O O O O O O O O O O Ta O Dy Ta O Ta Dy O O O O Ta", "tags": "10110000110111101011100100001110110111110001000101110100000011100101001011211212112221121211122221221211121222221122222121121111121221211112221211111111111111111111111111", "positions_angstrom": [[4.684, 6.454, 10.792], [8.443, 6.073, 7.962], [10.341, 2.056, 16.74], [5.684, 0.136, 12.307], [9.724, 2.888, 8.443], [2.887, 0.908, 8.148], [4.263, 3.494, 7.116], [10.034, 6.24, 5.952], [0.721, 9.127, 10.291], [2.998, 2.458, 12.595], [4.219, 4.968, 6.449], [8.958, 6.065, 10.815], [3.363, 1.843, 9.378], [2.108, 6.317, 10.454], [0.465, 6.049, 12.535], [7.697, 0.242, 5.973], [1.836, 1.749, 11.768], [8.454, 5.959, 6.329], [6.447, 1.864, 10.235], [1.883, 6.511, 12.062], [4.661, 5.914, 12.337], [3.634, 6.554, 8.311], [2.22, 6.694, 6.146], [1.199, 10.342, 15.628], [1.938, 1.7, 7.061], [7.77, 4.581, 5.739], [6.352, 8.117, 6.233], [4.83, 7.526, 6.088], [7.588, 4.138, 9.846], [5.77, 0.479, 10.704], [9.355, 1.863, 14.275], [3.028, 2.708, 6.36], [8.905, 8.82, 9.137], [8.712, 5.268, 9.41], [8.655, 2.882, 7.256], [9.084, 1.966, 9.606], [5.289, 6.905, 13.401], [5.119, 4.353, 12.495], [2.07, 2.239, 10.248], [7.83, 2.616, 10.433], [7.491, 9.409, 8.616], [9.236, 10.458, 5.53], [0.541, 7.594, 8.047], [2.1, 9.184, 11.143], [6.641, 9.567, 5.501], [3.904, 3.24, 8.708], [10.012, 4.357, 9.078], [6.578, 9.814, 9.916], [6.643, 8.289, 7.816], [3.466, 7.003, 9.85], [9.457, 2.652, 12.898], [2.106, 0.134, 11.825], [7.672, 0.173, 7.607], [2.305, 3.185, 14.885], [0.144, 10.117, 7.814], [0.609, 8.67, 5.646], [5.844, 3.1, 6.945], [0.024, 8.908, 8.895], [0.727, 7.261, 6.447], [7.322, 1.73, 5.421], [9.387, 5.783, 12.397], [0.358, 2.205, 12.2], [3.271, 8.625, 10.114], [1.306, 0.767, 5.889], [0.179, 10.134, 6.184], [5.268, 0.367, 13.855], [0.671, 2.4, 7.862], [8.639, 6.78, 13.409], [3.73, 6.478, 6.713], [7.495, 7.1, 5.687], [4.272, 0.809, 10.215], [7.357, 3.101, 6.327], [7.762, 5.275, 20.822], [10.374, 3.579, 18.948], [7.466, 7.129, 24.151], [1.103, 3.422, 20.498], [7.979, 1.164, 16.879], [8.614, 1.879, 24.579], [4.401, 0.139, 19.359], [8.94, 3.63, 22.766], [5.01, 8.733, 20.876], [1.043, 4.843, 16.887], [3.364, 5.376, 24.576], [0.966, 3.626, 22.573], [0.927, 8.878, 24.531], [0.828, 0.177, 20.46], [8.977, 2.06, 18.464], [8.615, 8.877, 24.579], [3.937, 2.12, 19.068], [6.215, 3.631, 22.566], [3.822, 8.734, 19.03], [9.654, 0.337, 15.542], [1.095, 7.347, 20.477], [7.466, 3.629, 24.152], [3.37, 8.883, 24.575], [6.174, 8.88, 24.52], [4.806, 8.881, 23.046], [7.899, 3.844, 18.7], [10.058, 8.88, 23.057], [3.369, 1.88, 24.575], [6.78, 9.834, 18.447], [3.685, 3.629, 22.758], [2.214, 8.626, 17.625], [10.253, 8.851, 20.875], [7.956, 6.903, 18.913], [3.69, 7.13, 22.766], [3.052, 5.662, 12.811], [4.805, 1.881, 23.045], [7.469, 0.128, 24.152], [0.925, 1.881, 24.534], [10.057, 1.88, 23.058], [2.219, 3.628, 24.156], [6.242, 0.016, 20.407], [10.022, 0.328, 18.934], [8.938, 7.132, 22.761], [6.169, 5.38, 24.523], [2.219, 7.129, 24.156], [6.216, 7.128, 22.564], [0.968, 7.132, 22.572], [2.205, 1.662, 20.194], [3.689, 0.132, 22.759], [0.092, 5.407, 20.86], [7.502, 1.667, 19.95], [2.224, 0.129, 24.157], [5.217, 1.616, 17.405], [6.567, 7.142, 20.466], [2.807, 4.105, 19.658], [10.273, 1.914, 21.009], [7.531, 8.939, 20.649], [0.922, 5.384, 24.524], [2.894, 6.785, 19.876], [8.612, 5.382, 24.575], [4.803, 5.379, 23.048], [1.416, 6.809, 16.885], [6.173, 1.882, 24.519], [2.182, 9.161, 20.224], [0.165, 6.946, 18.685], [6.564, 3.594, 20.373], [5.165, 5.409, 20.854], [8.942, 0.129, 22.766], [0.968, 0.128, 22.576], [6.217, 0.128, 22.566], [9.117, 5.341, 19.317], [10.053, 5.382, 23.051], [8.18, 2.305, 11.966], [2.063, 8.106, 12.359], [4.078, 3.456, 13.856], [1.402, 3.092, 16.469], [7.107, 7.371, 15.748], [5.123, 2.042, 20.877], [2.607, 2.264, 17.57], [3.865, 10.155, 14.356], [5.238, 7.12, 18.851], [9.01, 9.193, 16.631], [4.63, 4.627, 15.195], [5.15, 1.962, 14.196], [2.691, 7.643, 15.315], [6.334, 10.339, 14.977], [2.825, 9.426, 15.802], [5.197, 3.835, 18.842], [8.878, 8.868, 18.764], [8.752, 7.848, 15.026], [3.428, 5.96, 17.359], [6.235, 0.242, 16.867], [5.04, 6.696, 15.487], [4.504, 9.412, 16.928], [9.289, 4.272, 12.974], [10.336, 7.055, 15.748], [9.121, 9.478, 14.152], [4.078, 5.464, 19.055]]}, "structure_after_r2SCAN": {"cell_angstrom": [10.5, 10.5, 30.0], "elements": "O O O O Si O Si O O O O O Si O O Si Si Si O Si Si O O O Si O Si O O Si O O O Si O O O O O Si Si O O Si O O O O O Si Si O O O O O O Si Si O Si O O O Si Si O O Si O O Si O O Hf Hf O O O O O O O O O Hf Hf O Hf O Hf Hf Hf Hf O O Hf O Hf O O O O O O O O Hf Hf O Hf Hf Hf O O O Hf O O O O O O Hf O Hf O O O O O O Hf Hf O O O Hf O O O O Hf Hf O O Ta Ta O O O O O O O O O O Ta O Dy Ta O Ta Dy O O O O Ta", "tags": "10110000110111101011100100001110110111110001000101110100000011100101001011211212112221121211122221221211121222221122222121121111121221211112221211111111111111111111111111", "positions_angstrom": [[4.81, 6.659, 10.688], [8.443, 6.073, 7.962], [10.742, 2.351, 16.65], [5.888, 0.264, 12.262], [9.724, 2.888, 8.443], [2.887, 0.908, 8.148], [4.263, 3.494, 7.116], [10.034, 6.24, 5.952], [0.708, 9.164, 10.298], [3.131, 2.549, 12.549], [4.219, 4.968, 6.449], [9.133, 6.17, 10.773], [3.37, 1.848, 9.372], [2.227, 6.357, 10.46], [0.686, 5.878, 12.513], [7.697, 0.242, 5.973], [1.906, 1.834, 11.792], [8.454, 5.959, 6.329], [6.495, 1.952, 10.211], [2.029, 6.55, 12.056], [4.879, 6.098, 12.207], [3.634, 6.554, 8.311], [2.22, 6.694, 6.146], [1.548, 10.601, 15.594], [1.938, 1.7, 7.061], [7.77, 4.581, 5.739], [6.352, 8.117, 6.233], [4.83, 7.526, 6.088], [7.648, 4.231, 9.948], [5.836, 0.56, 10.658], [9.42, 2.095, 14.328], [3.028, 2.708, 6.36], [8.903, 8.813, 9.139], [8.766, 5.322, 9.414], [8.655, 2.882, 7.256], [9.098, 1.998, 9.628], [5.58, 7.073, 13.237], [5.314, 4.524, 12.288], [2.082, 2.251, 10.248], [7.877, 2.687, 10.466], [7.491, 9.409, 8.616], [9.236, 10.458, 5.53], [0.541, 7.594, 8.047], [2.084, 9.254, 11.147], [6.641, 9.567, 5.501], [3.904, 3.24, 8.708], [10.012, 4.357, 9.078], [6.582, 9.854, 9.894], [6.643, 8.289, 7.816], [3.515, 7.111, 9.806], [9.517, 2.794, 12.901], [2.105, 0.2, 11.86], [7.672, 0.173, 7.607], [2.538, 3.453, 14.79], [0.144, 10.117, 7.814], [0.609, 8.67, 5.646], [5.844, 3.1, 6.945], [0.024, 8.908, 8.895], [0.727, 7.261, 6.447], [7.322, 1.73, 5.421], [9.579, 5.875, 12.338], [0.459, 2.355, 12.278], [3.249, 8.717, 10.096], [1.306, 0.767, 5.889], [0.179, 10.134, 6.184], [5.578, 0.634, 13.79], [0.671, 2.4, 7.862], [9.018, 7.011, 13.336], [3.73, 6.478, 6.713], [7.495, 7.1, 5.687], [4.315, 0.859, 10.227], [7.357, 3.101, 6.327], [8.254, 5.618, 20.749], [10.887, 3.9, 18.828], [7.978, 7.468, 24.052], [1.59, 3.759, 20.394], [8.403, 1.452, 16.9], [9.126, 2.219, 24.48], [4.84, 0.491, 19.303], [9.452, 3.97, 22.667], [5.495, 9.064, 20.782], [1.462, 5.178, 16.81], [3.876, 5.715, 24.478], [1.478, 3.966, 22.474], [1.439, 9.218, 24.433], [1.312, 0.512, 20.356], [9.456, 2.375, 18.407], [9.127, 9.217, 24.48], [4.402, 2.466, 18.953], [6.726, 3.971, 22.468], [4.307, 9.08, 18.922], [10.006, 0.598, 15.488], [1.58, 7.698, 20.375], [7.978, 3.969, 24.054], [3.882, 9.222, 24.477], [6.685, 9.22, 24.422], [5.318, 9.221, 22.947], [8.392, 4.163, 18.649], [10.569, 9.219, 22.958], [3.881, 2.219, 24.476], [7.164, 10.094, 18.383], [4.197, 3.969, 22.659], [2.652, 8.906, 17.569], [10.74, 9.194, 20.793], [8.428, 7.226, 18.832], [4.202, 7.469, 22.667], [3.298, 5.83, 12.79], [5.317, 2.221, 22.947], [7.981, 0.467, 24.054], [1.437, 2.22, 24.435], [10.569, 2.22, 22.959], [2.731, 3.967, 24.057], [6.702, 0.359, 20.307], [10.504, 0.636, 18.836], [9.45, 7.472, 22.662], [6.681, 5.72, 24.424], [2.731, 7.469, 24.058], [6.728, 7.467, 22.466], [1.48, 7.472, 22.473], [2.673, 2.003, 20.087], [4.201, 0.471, 22.66], [0.575, 5.739, 20.769], [7.974, 1.977, 19.874], [2.736, 0.468, 24.059], [5.684, 1.939, 17.315], [7.044, 7.483, 20.369], [3.296, 4.43, 19.568], [10.749, 2.255, 20.903], [8.015, 9.28, 20.564], [1.433, 5.723, 24.426], [3.378, 7.121, 19.801], [9.123, 5.721, 24.477], [5.315, 5.718, 22.949], [1.802, 7.117, 16.793], [6.685, 2.222, 24.421], [2.654, 9.498, 20.108], [0.618, 7.287, 18.612], [7.039, 3.937, 20.276], [5.658, 5.736, 20.762], [9.454, 0.469, 22.668], [1.48, 0.468, 22.478], [6.729, 0.468, 22.468], [9.595, 5.674, 19.24], [10.565, 5.722, 22.953], [8.258, 2.342, 11.99], [2.054, 8.154, 12.353], [4.278, 3.673, 13.671], [1.789, 3.405, 16.433], [7.426, 7.648, 15.57], [5.609, 2.391, 20.781], [3.062, 2.567, 17.462], [4.204, 10.415, 14.317], [5.714, 7.45, 18.758], [9.26, 9.498, 16.536], [4.866, 4.838, 15.001], [5.414, 2.23, 14.039], [3.076, 7.928, 15.242], [6.703, 10.68, 14.893], [3.19, 9.71, 15.762], [5.683, 4.18, 18.74], [9.315, 9.203, 18.689], [9.105, 8.119, 14.912], [3.886, 6.267, 17.266], [6.666, 0.534, 16.791], [5.367, 6.895, 15.316], [4.897, 9.778, 16.881], [9.259, 4.404, 12.919], [10.688, 7.383, 15.715], [9.538, 9.739, 14.067], [4.548, 5.809, 18.952]]}, "notes_on_the_results": {"known_limit": "Where our DFT code holds a lanthanide's 4f shell in the core, it uses pslibrary's PAW files with an added f projector. That projector was set by agreement with VASP, so a repeat in VASP isn't wholly independent. "}, "run_times": ["melt and quench of 2 cells with the learned potential PET-MAD, 64 runs (170 atoms): 2,599 to 6,915 s each on 4 vCPUs (AMD EPYC, Intel Xeon).", "r²SCAN relaxation in our DFT code, 128 runs (170 atoms): 125 to 1,267 s each on 16 vCPUs (AMD EPYC, Intel Xeon).", "HSE06 single point in our DFT code, 4 runs (170 atoms): 543 to 1,200 s each on 16 vCPUs (AMD EPYC, Intel Xeon)."]}